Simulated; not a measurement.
{"formula": "BeSe", "space_group": "P4_2/mnm", "property": "refractive index and optical absorption", "method": {"name": "r²SCAN by independent particles, moved to HSE06's gap, without excitons, local fields, phonons or spin–orbit coupling", "program": "dft", "known_error": "In our tests on 54 crystals with direct gaps over 1.2 eV, it missed the refractive index measured below the gap by 3% on average, while Abbe numbers were about a quarter too high, and absorption near the edge was often only half the measured."}, "notes": ["The onsets share the error of HSE06's gap. In our tests on 150 semiconductors to which it gave 1 to 4 eV, HSE06 missed the measured gap by 0.3 eV on average, and was up to about 1 eV too narrow in ionic ones.", "Coordinates of k are in the reciprocal axes of the conventional cell.", "The remaining notes are on the crystal's structure and ground state.", "The gap in r²SCAN is typically 20 to 30% too narrow, by our tests."], "caution": "Some of these results are doubtful; see the notes after them.", "structure": {"cell": {"a": 6.267, "c": 3.666}, "sites": [["Be", "4f", 0.1691, 0.1691, 0], ["Se", "4g", 0.191, 0.809, 0]], "relaxed_in": "r²SCAN", "starting_structure": "a calculated one from the Alexandria database"}, "values": {"refractive_index_at_long_wavelengths": 2.31, "electronic_permittivity": 5.34, "refractive_index_at_589_nm": 2.39, "refractive_index_at_589_nm_by_polarisation": {"across c": 2.4, "along c": 2.36}, "birefringence_at_long_wavelengths": 0.028, "birefringence_at_589_nm": 0.035, "abbe_number": 24, "onset_of_direct_absorption_at_1_per_μm_eV": 4.87, "onset_above_band_gap_eV": 1.13, "onset_of_direct_absorption_at_10_per_μm_eV": 5.51, "direct_absorption_at_589_nm_per_μm": 0, "efficiency_of_an_ideal_solar_cell_0.5_μm_thick_by_direct_absorption_percent": 0.0}, "measured": ["Measured on BeSe (F-43m): electronic permittivity 6.1."], "ground_state": {"method": "r²SCAN", "program": "dft", "energy_above_hull_meV_per_atom": 62, "magnetic_order": "none"}, "notes_on_the_results": {"notes": ["Every transition is moved up by 0.41 eV, which makes the least direct gap 4.28 eV, as in HSE06. The band gap in HSE06 is 3.73 eV, and without phonons nothing is absorbed between the two.", "The transition across r²SCAN's least direct gap, at a point near k = (0.05, 0.05, 0), is weak: its Kane energy 2|p|²/m is 0.05 eV, as a mean over polarisations (0.07 across c and 0.00 along c). The first transition at that point whose mean Kane energy is 1 eV or more lies 1.19 eV higher.", "Direct absorption that is under 1 per μm, but can still matter in a thick piece, begins at the least direct gap of 4.28 eV.", "Some polarisation reaches 1 per μm at 4.83 eV, and at 5.06 eV all of them do, a spread of 0.23 eV. By axis, it is first reached at 4.83 eV across c and 5.06 eV along c.", "Up to 11 eV, the mean ε₂, smoothed, has a peak of 17 at 7.1 eV.", "Spin–orbit coupling, which is left out, narrows the least direct gap by 0.15 eV, and may move the onsets by as much.", "The remaining notes are on the crystal's structure and ground state.", "The crystal lies 62 meV per atom above another structure of this formula, one from the Materials Project in space group F-43m."]}, "run_times": {"this_property": ["HSE06 single point with band energies (8 atoms, 45 k-points, bands at 5 k-points): 13 s on 16 vCPUs (AMD EPYC).", "r²SCAN single point with independent-particle optics, 2 runs (8 atoms, 128 k-points): 7 s (1 k-point for the optics, 17 empty bands) and 83 s (30 empty bands) on 4 vCPUs (AMD EPYC).", "Together these used 9.5 vCPU-minutes."]}}